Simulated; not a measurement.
{"formula": "Ca2NiTa2O8", "space_group": "C2/c", "property": "electric field gradients and quadrupole couplings", "method": {"name": "r²SCAN+U (U = 2.4 eV on Ni)", "program": "our DFT code", "known_error": "In our tests on 74 crystals, none a known magnet or with a U, 83 quadrupole couplings lay typically 10% from the measured ones, but small ones can be far off, and in four salts with nearly degenerate d orbitals Fe's Mössbauer splittings were mostly 1.6 to 3 times too large."}, "notes": ["The gradients are for atoms at rest. Vzz is the tensor's principal value of largest size. A coupling is the size of eQVzz/h, for the isotope's tabulated quadrupole moment Q (Stone, IAEA, INDC(NDS)-0833, 2021). A site's number counts its element's sites in the structure's order.", "Spin–orbit coupling is left out, which can move the gradients at and beside Ta. In our tests it moved some heavy elements' by next to nothing, and Bi's in Bi₂Se₃ by over half.", "The gradient at Ni is less sure than the known error says. In our repeats of gradients over 0.3 × 10²¹ V/m² that passed our other checks, our DFT code's and VASP's sizes differed by over a quarter at 17 of 48 sites of Ni and 12 of 44 of Ir, against 4% of all others.", "The gradients are those of the magnetic state, whose order, uneven filling of the orbitals or slight distortion can give a site a gradient or an asymmetry that the structure's symmetry forbids. Where it makes a site's atoms differ, the largest is given. An NQR line leaves out the hyperfine field of that order, which would split it.", "The remaining notes are on the crystal's structure and ground state.", "In our tests on oxides of divalent Mn or Ni, the gap in r²SCAN with a U was mostly too narrow, by up to 1.8 eV.", "r²SCAN+U can choose the wrong magnetic order, or give one to a crystal that really has none."], "caution": "Some of these results are doubtful; see the notes after them.", "structure": {"cell": {"a": 18.659, "b": 6.214, "c": 5.414, "beta": 91.31}, "sites": [["Ca", "8f", 0.2072, 0.1857, 0.2439], ["Ni", "4e", 0, 0.1321, 0.25], ["Ta", "8f", 0.1096, 0.347, 0.7592], ["O", "8f", 0.056, 0.1413, 0.5856], ["O", "8f", 0.068, 0.3712, 0.0966], ["O", "8f", 0.1804, 0.4443, 0.5078], ["O", "8f", 0.1837, 0.1488, 0.8433]], "relaxed_in": "r²SCAN+U (U = 2.4 eV on Ni)", "starting_structure": "a calculated one from the Materials Project"}, "values": {"sites": {"Ca": {"Vzz_1e21_V_per_m2": 4.51, "asymmetry": 0.75, "isotope": "43Ca", "quadrupole_coupling_size_MHz": 4.45, "highest_NQR_line_MHz": 0.896}, "Ni": {"Vzz_1e21_V_per_m2": -3.0, "asymmetry": 0.01, "isotope": "61Ni", "quadrupole_coupling_size_MHz": 11.7, "highest_NQR_line_MHz": 5.87}, "Ta": {"Vzz_1e21_V_per_m2": 6.58, "asymmetry": 0.67, "isotope": "181Ta", "quadrupole_coupling_size_MHz": 504, "highest_NQR_line_MHz": 103}, "O1": {"Vzz_1e21_V_per_m2": -2.79, "asymmetry": 0.63, "Vzz_axis": "at 79° to its shortest bond (to Ta)", "isotope": "17O", "quadrupole_coupling_size_MHz": 1.72, "highest_NQR_line_MHz": 0.485}, "O2": {"Vzz_1e21_V_per_m2": -2.49, "asymmetry": 0.95, "Vzz_axis": "at 75° to its shortest bond (to Ta)", "isotope": "17O", "quadrupole_coupling_size_MHz": 1.54, "highest_NQR_line_MHz": 0.411}, "O3": {"Vzz_1e21_V_per_m2": -2.96, "asymmetry": 0.34, "Vzz_axis": "at 88° to its shortest bond (to Ta)", "isotope": "17O", "quadrupole_coupling_size_MHz": 1.83, "highest_NQR_line_MHz": 0.538}, "O4": {"Vzz_1e21_V_per_m2": -1.76, "asymmetry": 0.64, "Vzz_axis": "at 88° to its shortest bond (to Ta)", "isotope": "17O", "quadrupole_coupling_size_MHz": 1.09, "highest_NQR_line_MHz": 0.306}}}, "ground_state": {"method": "r²SCAN+U", "program": "our DFT code", "energy_above_hull_meV_per_atom": 123, "magnetic_order": "ferromagnetic", "kind_of_order_is_decided_in_this_method": false}, "notes_on_the_results": {"notes": ["By Löwdin's projections, O1's p orbital along the axis of Vzz holds 1.70 electrons, and the two across it 1.66 each on average; O2's p orbital along the axis of Vzz holds 1.71 electrons, and the two across it 1.66 each on average; O3's p orbital along the axis of Vzz holds 1.71 electrons, and the two across it 1.66 each on average. These counts move charge from anions to cations, so they compare only between sites with like neighbours, and to about 0.03 electron. In our tests an imbalance of under 0.2 electron followed the gradient poorly.", "Where the asymmetry is near 1, Vzz's sign and axis say little.", "The remaining notes are on the crystal's structure and ground state.", "The magnetic order is undecided, since the lowest states are too close to rank with confidence.", "The gap depends on the order: in r²SCAN+U and on the same k-points, another state, with opposed spins and no net moment, has a gap that is 0.14 eV wider."]}, "run_times": {"this_property": ["Our DFT code, r²SCAN+U single point with electric field gradients (26 atoms, 120 k-points, spin-polarised): 44 s on 16 vCPUs (AMD EPYC).", "Our DFT code, r²SCAN+U single point (26 atoms, 120 k-points, spin-polarised): 47 s on 16 vCPUs (AMD EPYC).", "Together these used 24 vCPU-minutes."]}}